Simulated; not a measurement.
{"formula": "IrO2", "space_group": "P4_2/mnm", "property": "relaxed structure and ground state", "method": {"name": "optB86b-vdW", "program": "VASP 6.6.1", "in_general": "The crystal is relaxed with density functional theory in VASP, a plane-wave PAW code, using optB86b-vdW, a nonlocal van der Waals functional, with spin. DFT starts from a learned potential's guess (PET-MAD or PET-OMat) where that lies near the starting structure, and from the starting structure too where the guess goes far. A few collinear magnetic orders are tried wherever a moment survives, and the relaxation keeps the starting symmetry unless such an order lowers it. All this is at 0 K, for perfectly ordered crystals, without zero-point energy, spin–orbit coupling or a Hubbard U. VASP gives the energies, forces and stresses, and our own optimiser moves the atoms and the cell, with the stress corrected for the finite cutoff."}, "values": {"volume_Å3_per_atom": 10.72, "density_g_per_cm3": 11.58, "formation_energy_eV_per_atom": -0.947, "band_gap_eV": 0.0, "magnetic_order": "none"}, "structure": {"cell": {"a": 4.499, "c": 3.176}, "sites": [["Ir", "2a", 0, 0, 0], ["O", "4f", 0.3087, 0.3087, 0]], "relaxed_in": "optB86b-vdW", "starting_structure": "a measured one from the Crystallography Open Database", "before_relaxation": {"space_group": "P4_2/mnm", "cell": {"a": 4.505, "c": 3.159}, "sites": [["Ir", "2a", 0, 0, 0], ["O", "4f", 0.3077, 0.3077, 0]]}}, "measured": ["Measured at an unlisted temperature: a = 4.505 Å and c = 3.159 Å (Bolzan et al., Acta Crystallographica B, 1997; COD 2101854). The relaxed volume is 0.3% larger. In the measured cell, the relaxed fractional coordinates put every atom within 0.01 Å of its measured place."], "notes_on_the_results": {"notes": ["Relaxed IrO₂: space group P4_2/mnm, 6 atoms in the primitive cell, 10.72 Å³ per atom, 11.58 g/cm³", "Neighbours: Ir has 6 O (2 at 1.96 and 4 at 2.00 Å) [IrO₆ octahedron, angles 75 to 105°]. O has 3 Ir (1 at 1.96 and 2 at 2.00 Å). The shortest Ir–Ir distance is 3.18 Å.", "Formation energy: −0.947 eV per atom, from fcc Ir (space group Fm-3m) and O₂ molecules.", "Magnetism: no moments. No lower state came from starting with parallel or opposed spins.", "Band gap (optB86b-vdW): none, so it is a metal. The density of states at the Fermi level, averaged over about 0.1 eV, is 0.49 per eV per atom."]}, "run_times": {"this_calculation": ["VASP, optB86b-vdW single point, 10 runs: from 17 s (6 atoms, 200 k-points, light settings) to 71 s (12 atoms, 96 k-points, spin-polarised, light settings) on 16 vCPUs, summing to 6.8 min.", "The learned potential PET-OMat, finite-difference Hessian to precondition DFT's relaxation (6 atoms): 9 s on 4 vCPUs (AMD EPYC).", "VASP, optB86b-vdW relaxation (6 atoms, 300 k-points, 3 steps): 66 s on 16 vCPUs (AMD EPYC).", "VASP, optB86b-vdW single point with band energies (6 atoms, 648 k-points, bands at 183 k-points): 60 s on 16 vCPUs (Intel Xeon).", "Together these used 2.4 vCPU-hours."]}}